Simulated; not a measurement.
{"formula": "La5ZnGe2", "space_group": "I4/mcm", "property": "plasma frequency and Fermi velocity", "method": {"name": "r²SCAN", "program": "The DFT code and BoltzTraP2 26.3.1", "known_error": "In our tests on 28 metals, its plasma frequencies missed the measured ones by 13% in the median and were mostly too high, most of all in the magnets Fe and FeSn, at 1.7 and 2.6 times the measured."}, "notes": ["BoltzTraP2 interpolated the bands from 301 irreducible k-points. The sums over the Fermi surface are at 300 K, without spin–orbit coupling. The plasma frequency is Drude's, unscreened. All electrons are taken to have one mean free path λ, which isn't calculated. Correlations that make electrons heavier are left out.", "These are the figures of the magnetic order that is given, and can change much with that order."], "caution": "The crystal's structure or ground state is in some doubt; see the notes after the results.", "structure": {"cell": {"a": 8.116, "c": 14.261}, "sites": [["La", "4c", 0, 0, 0], ["La", "16l", 0.1774, 0.6774, 0.1466], ["Zn", "4a", 0, 0, 0.25], ["Ge", "8h", 0.3794, 0.8794, 0]], "relaxed_in": "r²SCAN", "starting_structure": "a calculated one from the Alexandria database"}, "values": {"plasma_frequency_eV": 1.56, "rms_fermi_velocity_1e5_m_per_s": 1.96, "resistivity_times_mean_free_path_1e-16_ohm_m2": 43.9, "lowest_plasma_frequency_eV": 1.47, "highest_plasma_frequency_eV": 1.72, "resistivity_times_mean_free_path_along_best_axis_1e-16_ohm_m2": 40.7, "resistivity_times_mean_free_path_along_worst_axis_1e-16_ohm_m2": 45.7, "spin_polarisation_of_current_percent": 2}, "ground_state": {"method": "r²SCAN", "program": "dft", "energy_above_hull_meV_per_atom": 70, "magnetic_order": "ferromagnetic", "kind_of_order_is_decided_in_this_method": false}, "notes_on_the_results": {"notes": ["The plasma frequency is 1.47 eV in the ab plane and 1.72 along c, with a root mean square of 1.56.", "The resistivity times λ is 45.7 × 10⁻¹⁶ Ω m² in the ab plane and 40.7 along c, with a harmonic mean of 43.9.", "The mean plasma frequency is 1.11 eV for the majority spin and 1.09 eV for the minority spin, which add in squares. In these sums the two spins have 0.33 and 0.38 states per eV and atom, with root-mean-square velocities of 2.04 and 1.88 × 10⁵ m/s. With one relaxation time, the current's spin polarisation is 2%, in favour of the majority spin.", "The remaining notes are on the crystal's structure and ground state.", "The magnetic order is undecided, since a rougher run with opposed spins, which are slight within the atomic spheres, ended near or below parallel spins and wasn't followed up. DFT often gives a metal weak moments that the real one lacks, so this one's may not be real."]}, "run_times": {"this_property": ["r²SCAN single point with band energies, 7 runs (16 atoms, 200 k-points, spin-polarised): from 40 s (bands at 27 k-points) to 5.8 min (bands at 320 k-points) on 16 vCPUs, summing to 24 min.", "BoltzTraP2, band interpolation and Boltzmann transport, 4 runs (16 atoms): from 5 s (27 bands, 27 irreducible k-points) to 8 s (29 bands, 301 irreducible k-points) on 4 vCPUs (AMD EPYC), summing to 24 s.", "Together these used 6.5 vCPU-hours."]}}